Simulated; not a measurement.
{"formula": "ZnMnO3", "space_group": "C2/m", "property": "orbital make-up of the electronic states", "method": {"name": "r²SCAN+U (U = 1.7 eV on Mn), with Löwdin's projections of the states", "program": "our DFT code", "known_error": "In our tests on eleven compounds of Cr to Ni, VASP's U, which acts on other orbitals than our DFT code's, gave the d states 1 to 9 points more of the valence edge, in one made the lowest empty state another band's, and moved the d states' centre up by up to 0.4 eV and the anion's p down by up to 0.6 in the five where those were compared, while another choice of orbitals often changes a share by 10 to 60% of itself."}, "notes": ["Our DFT code projects the states on free atoms' orbitals, made orthogonal by Löwdin's method, and our own script averages over energy, so counts and shares are approximate.", "A shell's centre is the mean energy of the middle 80% of its filled states, over all its element's atoms, and its marks are the means around their 10% and 90% points. Its count includes its share of the bonds, so a formally empty shell has one too.", "What a shell has below the lowest energy that is counted, as in the 2s bands of N, O and F, is left out, so its count can be short.", "In our tests against measurement (in arXiv:1505.05245 and arXiv:2007.11150), r²SCAN put the d states of Zn and Cd 1.6 to 3.2 eV too high.", "Energies are from the valence-band top, and states are counted down to −12 eV, or −17 for Zn 3d. A shell may have gaps between its marks, so its centre is a mean and needn't be a level. Weight in a distant band can pull a mark far out, and the centre too.", "The U lowers the filled states of the shell that it acts on and raises the empty ones, so these figures depend on its size.", "The shares of the highest filled and the lowest empty state are means over any states that are degenerate with them. Those within 0.3 eV can differ, since a flatter band nearby can outweigh that state.", "The rest of the states lies in shells that aren't named, such as most elements' outer s, or in no orbital, as between the atoms. Most metals' empty p shells aren't projected on, so their neighbours' counts and shares take in part of that weight.", "The remaining notes are on the crystal's structure and ground state.", "In our tests on oxides, the gap in r²SCAN with a U missed measured ones by 0.5 eV on average, and was about as often too wide as too narrow.", "r²SCAN+U can choose the wrong magnetic order, or give one to a crystal that really has none."], "values": {"filled_shells": {"Zn 3d": {"electrons_per_atom": 9.9, "centre_eV": -4.66, "lower_mark_eV": -5.8, "upper_mark_eV": -2.5}, "Mn 3d": {"electrons_per_atom": 4.8, "centre_eV": -3.88, "lower_mark_eV": -6.2, "upper_mark_eV": -1.2}, "O 2p": {"electrons_per_atom": 5.1, "centre_eV": -2.98, "lower_mark_eV": -6.0, "upper_mark_eV": -0.6}}, "shares_within_0.3_eV_of_the_valence_band_top_percent": {"O 2p": 78, "Zn 3d": 10, "Mn 3d": 10, "the rest": 2}, "shares_within_0.3_eV_of_the_conduction_band_bottom_percent": {"Mn 3d": 55, "O 2p": 35, "Zn 3d": 1, "the rest": 10}, "shares_of_the_highest_filled_state_percent": {"O 2p": 82, "Zn 3d": 12, "Mn 3d": 5, "the rest": 1}, "shares_of_the_lowest_empty_state_percent": {"Mn 3d": 57, "O 2p": 30, "Zn 3d": 1, "the rest": 12}}, "structure": {"cell": {"a": 4.831, "b": 8.931, "c": 4.918, "beta": 105.41}, "sites": [["Zn", "4g", 0, 0.1464, 0], ["Mn", "4h", 0, 0.3407, 0.5], ["O", "4i", 0.29, 0, 0.2765], ["O", "8j", 0.2439, 0.196, 0.7292]], "relaxed_in": "r²SCAN+U (U = 1.7 eV on Mn)", "starting_structure": "a calculated one from the Alexandria database"}, "ground_state": {"method": "r²SCAN+U", "program": "our DFT code", "energy_above_hull_meV_per_atom": 97, "magnetic_order": "antiferromagnetic"}, "notes_on_the_results": {"notes": ["The remaining notes are on the crystal's structure and ground state.", "Another structure of this formula, one from the Materials Project in space group R-3, lies 90 meV per atom below the crystal."]}, "run_times": {"this_property": ["Our DFT code, r²SCAN+U single point with density of states (20 atoms, 96 k-points, 972-point k-mesh for the density of states, spin-polarised): 87 s on 16 vCPUs (Intel Xeon)."]}}